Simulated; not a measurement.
{"formula": "CsZn4Sb3O12", "space_group": "R3", "property": "Mössbauer parameters", "of": {"nucleus": "121Sb"}, "method": {"name": "r²SCAN", "program": "dft", "known_error": "In our tests its isomer shifts missed 16 measured ones by 0.5 mm/s on average, and its quadrupole couplings missed 83 measured ones of various elements, three of them Sb's, by 10% in the median."}, "notes": ["The parameters are for atoms at rest. Velocities are for the γ ray of 37.13 keV. The coupling is eQVzz, for the ground level's tabulated quadrupole moment Q of −543 mb (Stone, IAEA, INDC(NDS)-0833, 2021).", "The isomer shift is against InSb, from the density at the nucleus by a straight line that is fitted to the measured shifts of 16 sites. In our tests that line put InSb itself at +0.47 mm/s, and not at zero. How well it ranks similar crystals hasn't been tested.", "Spin–orbit coupling is left out, which can move the gradients at and beside Sb. In our tests it moved some heavy elements' by next to nothing, and Bi's in Bi₂Se₃ by over half.", "Where the asymmetry is near 1, the signs and Vzz's axis say little.", "The remaining notes are on the crystal's structure and ground state.", "The gap of an oxide of Zn, Cd, In or tetravalent Sn in r²SCAN is often half the real one."], "structure": {"cell": {"a": 11.005, "c": 7.337}, "sites": [["Cs", "3a", 0, 0, 0.0003], ["Zn", "3a", 0, 0, 0.4889], ["Zn", "9b", 0.1147, 0.3638, 0.8996], ["Sb", "9b", 0.0189, 0.5737, 0.1427], ["O", "9b", 0.0145, 0.6076, 0.6427], ["O", "9b", 0.0546, 0.181, 0.3448], ["O", "9b", 0.1185, 0.3774, 0.6319], ["O", "9b", 0.1792, 0.6977, 0.3105]], "relaxed_in": "r²SCAN", "starting_structure": "a guess, made by putting other elements into another crystal's structure, and relaxing or resizing it with learned potentials"}, "values": {"sites": {"Sb": {"isomer_shift_mm_per_s": 7.71, "quadrupole_coupling_mm_per_s": 2.15, "Vzz_1e21_V_per_m2": -4.9, "asymmetry": 0.83, "Vzz_axis": "towards a neighbouring O"}}}, "ground_state": {"method": "r²SCAN", "program": "dft", "energy_above_hull_meV_per_atom": 1, "magnetic_order": "none"}, "notes_on_the_results": {"notes": ["By Löwdin's projections, Sb's valence shell holds 1.00 s and 1.77 p electrons, of which the p orbital along the axis of Vzz holds 0.60 electrons, and the two across it 0.59 each on average. These counts move charge from anions to cations, so they compare only between sites with like neighbours, and to about 0.03 electron. In our tests an imbalance of under 0.2 electron followed the gradient poorly. In a few test crystals an s electron was worth about −19 mm/s of shift, and a p electron +1."]}, "run_times": {"this_property": ["r²SCAN single point with electric field gradients (20 atoms, 162 k-points): 15 s on 16 vCPUs (Intel Xeon).", "r²SCAN single point (20 atoms, 162 k-points): 21 s on 16 vCPUs (Intel Xeon).", "Together these used 9.6 vCPU-minutes."]}}